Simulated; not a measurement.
{"formula": "HfPt4Zn2In", "space_group": "P4/mmm", "property": "plasma frequency and Fermi velocity", "method": {"name": "r²SCAN", "program": "The DFT code and BoltzTraP2 26.3.1", "known_error": "In our tests on 28 metals, its plasma frequencies missed the measured ones by 13% in the median and were mostly too high, most of all in the magnets Fe and FeSn, at 1.7 and 2.6 times the measured."}, "notes": ["BoltzTraP2 interpolated the bands from 164 irreducible k-points. The sums over the Fermi surface are at 300 K, without spin–orbit coupling. The plasma frequency is Drude's, unscreened. All electrons are taken to have one mean free path λ, which isn't calculated. Correlations that make electrons heavier are left out."], "values": {"plasma_frequency_eV": 5.8, "rms_fermi_velocity_1e5_m_per_s": 9.01, "resistivity_times_mean_free_path_1e-16_ohm_m2": 13.5, "lowest_plasma_frequency_eV": 1.91, "highest_plasma_frequency_eV": 6.97, "resistivity_times_mean_free_path_along_best_axis_1e-16_ohm_m2": 9.39, "resistivity_times_mean_free_path_along_worst_axis_1e-16_ohm_m2": 111}, "structure": {"cell": {"a": 4.726, "c": 5.778}, "sites": [["Hf", "1a", 0, 0, 0], ["Pt", "4i", 0, 0.5, 0.2521], ["Zn", "1b", 0, 0, 0.5], ["Zn", "1c", 0.5, 0.5, 0], ["In", "1d", 0.5, 0.5, 0.5]], "relaxed_in": "r²SCAN", "starting_structure": "a calculated one from the Open Quantum Materials Database"}, "ground_state": {"method": "r²SCAN", "program": "dft", "energy_above_hull_meV_per_atom": 84, "magnetic_order": "none"}, "notes_on_the_results": {"notes": ["The plasma frequency is 6.97 eV in the ab plane and 1.91 along c, with a root mean square of 5.80. On their own k-mesh, these sums have 0.26 states per eV and atom at the Fermi level.", "The resistivity times λ is 9.39 × 10⁻¹⁶ Ω m² in the ab plane and 111 along c, with a harmonic mean of 13.5."]}, "run_times": {"this_property": ["r²SCAN single point with band energies, 2 runs (8 atoms, 360 k-points): 17 s (bands at 70 k-points) and 25 s (bands at 164 k-points) on 4 vCPUs (Intel Xeon).", "r²SCAN single point with band energies (8 atoms, 360 k-points, bands at 320 k-points): 22 s on 16 vCPUs (Intel Xeon).", "BoltzTraP2, band interpolation and Boltzmann transport, 2 runs (8 atoms, 5 bands): 9 s (70 irreducible k-points) and 9 s (164 irreducible k-points) on 4 vCPUs (Intel Xeon).", "Together these used 9.9 vCPU-minutes."]}}